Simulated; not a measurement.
{"formula": "C10H10BrO5P", "space_group": "P-1", "property": "band gap under pressure", "method": {"name": "r²SCAN+rVV10, from cells of slightly less and more volume with the shape and atoms relaxed, at 0 K", "program": "dft", "known_error": "In our tests of r²SCAN on nine mostly stiff crystals without moments, the gap's dE/d ln V was on average 1.0 eV from the measured one and its dE/dP 7 meV per GPa, though a soft crystal's error per GPa can be many times that."}, "notes": ["Its molecules, chains or layers are only weakly bound to one another, so the modulus, and any slope per GPa, is rough.", "The remaining notes are on the crystal's structure and ground state.", "In a crystal of molecules, the gap in r²SCAN+rVV10 was typically 35 to 45% narrower than by G₀W₀ in our tests."], "caution": "Some of these results are doubtful; see the notes after them.", "values": {"gap_slope_with_pressure_meV_per_GPa": -68.0, "gap_slope_with_log_volume_eV": 0.92, "least_direct_gap_slope_with_log_volume_eV": 0.75, "hydrostatic_bulk_modulus_GPa": 13.6}, "structure": {"cell": {"a": 7.07, "b": 7.77, "c": 10.569, "alpha": 68.85, "beta": 83.3, "gamma": 84.66}, "sites": [["C", "2i", 0.0175, 0.109, 0.1736], ["C", "2i", 0.076, 0.7078, 0.4533], ["C", "2i", 0.0886, 0.752, 0.5699], ["C", "2i", 0.0839, 0.2639, 0.3388], ["C", "2i", 0.1345, 0.2107, 0.2302], ["C", "2i", 0.2323, 0.7063, 0.3617], ["C", "2i", 0.2674, 0.7981, 0.59], ["C", "2i", 0.3288, 0.2494, 0.1617], ["C", "2i", 0.4072, 0.7491, 0.3868], ["C", "2i", 0.4255, 0.7959, 0.4998], ["H", "2i", 0.0607, 0.3269, 0.5653], ["H", "2i", 0.0831, 0.9777, 0.7484], ["H", "2i", 0.111, 0.4326, 0.9087], ["H", "2i", 0.1108, 0.0199, 0.1305], ["H", "2i", 0.1936, 0.3318, 0.364], ["H", "2i", 0.2186, 0.6729, 0.2722], ["H", "2i", 0.2874, 0.8297, 0.6787], ["H", "2i", 0.3892, 0.8436, 0.9709], ["H", "2i", 0.4372, 0.1715, 0.4818], ["H", "2i", 0.451, 0.6125, 0.8557], ["P", "2i", 0.1167, 0.7381, 0.9627], ["O", "2i", 0.0252, 0.3359, 0.9077], ["O", "2i", 0.226, 0.5875, 0.9211], ["O", "2i", 0.2485, 0.8557, 1.0023], ["O", "2i", 0.3998, 0.1729, 0.082], ["O", "2i", 0.4183, 0.3687, 0.1929], ["Br", "2i", 0.3759, 0.2576, 0.7343]], "relaxed_in": "r²SCAN+rVV10", "starting_structure": "a measured one from the Crystallography Open Database"}, "ground_state": {"method": "r²SCAN+rVV10", "program": "dft", "energy_above_hull_meV_per_atom": 172, "band_gap_eV": 2.64, "magnetic_order": "none"}, "notes_on_the_results": {"notes": ["With 2% less and more volume (steps of 0.02 in ln V), and the shape and atoms relaxed, the pressure changes by +0.30 and −0.24 GPa, which is a bulk modulus of 13.6 GPa. Each 1% of volume changes a by 0.08%, b by 0.45% and c by 0.34%, and the angles too.", "The r²SCAN+rVV10 gap changes by −18 meV when squeezed and by +19 meV when stretched, so dE/d ln V is 0.92 eV and dE/dP is −68.0 meV per GPa.", "The least direct gap changes by −14 meV when squeezed and by +15 meV when stretched, so its dE/d ln V is 0.75 eV and its dE/dP is −54.9 meV per GPa.", "A slope of under 1 eV in the volume is within the method's error, so even its sign is unsure."]}, "run_times": {"this_property": ["r²SCAN+rVV10 relaxation in a fixed cell, 11 runs (54 atoms, 90 k-points): from 49 s (1 step) to 4.0 min (9 steps) on 16 vCPUs (Intel Xeon), summing to 24 min.", "r²SCAN+rVV10 single point with band energies, 3 runs (54 atoms, 24 k-points, bands at 81 k-points): 24 to 43 s each on 16 vCPUs (Intel Xeon), summing to 93 s.", "Together these used 6.8 vCPU-hours."]}}